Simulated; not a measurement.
{"formula": "CaNi2Al3", "space_group": "P6/mmm", "property": "electric field gradients and quadrupole couplings", "method": {"name": "r²SCAN", "program": "our DFT code", "known_error": "In our tests on 74 crystals, 83 quadrupole couplings of various elements lay typically 10% from the measured ones, and within 25% four times in five, though small ones can be far off."}, "notes": ["The gradients are for atoms at rest. Vzz is the tensor's principal value of largest size. A coupling is the size of eQVzz/h, for the isotope's tabulated quadrupole moment Q (Stone, IAEA, INDC(NDS)-0833, 2021).", "The gradient at Ni is less sure than the known error says. In our repeats of gradients over 0.3 × 10²¹ V/m² that passed our other checks, our DFT code's and VASP's sizes differed by over a quarter at 17 of 48 sites of Ni and 12 of 44 of Ir, against 4% of all others."], "caution": "Some of these results are doubtful; see the notes after them.", "structure": {"cell": {"a": 5.351, "c": 3.9}, "sites": [["Ca", "1a", 0, 0, 0], ["Ni", "2c", "1/3", "2/3", 0], ["Al", "3g", 0.5, 0, 0.5]], "relaxed_in": "r²SCAN", "starting_structure": "a calculated one from the Alexandria database"}, "values": {"sites": {"Ca": {"Vzz_1e21_V_per_m2": 2.57, "asymmetry": 0.0, "isotope": "43Ca", "quadrupole_coupling_size_MHz": 2.53, "highest_NQR_line_MHz": 0.542}, "Ni": {"Vzz_1e21_V_per_m2": 2.18, "asymmetry": 0.0, "isotope": "61Ni", "quadrupole_coupling_size_MHz": 8.55, "highest_NQR_line_MHz": 4.28}, "Al": {"Vzz_1e21_V_per_m2": 2.47, "asymmetry": 0.83, "Vzz_axis": "at right angles to c", "isotope": "27Al", "quadrupole_coupling_size_MHz": 8.74, "highest_NQR_line_MHz": 2.38}}}, "ground_state": {"method": "r²SCAN", "program": "our DFT code", "energy_above_hull_meV_per_atom": 80, "magnetic_order": "none"}, "notes_on_the_results": {"notes": ["By Löwdin's projections, Al's p orbital along the axis of Vzz holds 0.79 electrons, and the two across it 0.85 each on average. These counts move charge from anions to cations, so they compare only between sites with like neighbours, and to about 0.03 electron. In our tests an imbalance of under 0.2 electron followed the gradient poorly.", "At Ca and Ni, a coarser mesh of k-points may change the gradient by up to a quarter, or by 0.04 × 10²¹ V/m² where it is small.", "Where the asymmetry is near 1, Vzz's sign and axis say little.", "The remaining notes are on the crystal's structure and ground state.", "Another structure of this formula, one built by analogy with a form of CaNi₂Ga₃, in space group Cmcm, lies 62 meV per atom below the crystal."]}, "run_times": {"this_property": ["Our DFT code, r²SCAN single point with electric field gradients, 2 runs (6 atoms): 17 s (2,304 k-points) and 28 s (4,725 k-points) on 4 vCPUs (Intel Xeon).", "Our DFT code, r²SCAN single point (6 atoms, 1,053 k-points): 13 s on 4 vCPUs (Intel Xeon).", "Together these used 3.9 vCPU-minutes."]}}